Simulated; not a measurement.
{"formula": "MgCrIn5", "space_group": "P4/mmm", "property": "optical response and colour of a metal", "method": {"name": "r²SCAN", "program": "dft", "known_error": "In our tests on 21 metals, its reflectance near 633 nm missed the measured one by 4 percentage points in the median, but by 19 to 28 in copper, TiN and AuAl₂, and in an earlier test by 38 in VN."}, "notes": ["The spectrum is that of independent particles, without local fields or spin–orbit coupling. The free electrons' damping isn't calculated, but taken as 0.1 eV. The transitions between bands are smeared by 0.1 eV, and their lifetimes, which would smooth peaks and dips, are left out.", "A reflectance is a flat surface's at normal incidence, and the colour is that of its mirror reflection in daylight. They and ε are means over polarisations. The film is free-standing and has that mean ε, and the sunlight is AM1.5G. The sphere is far smaller than the wavelength, and a value for a range is a mean over photon energy. The dip is the lowest clear local minimum from 390 to 750 nm, and its place is only rough.", "These are the figures of the magnetic order that is given, and can change much with that order. The plasma energy and colour can be far off if the moments are false.", "The lowest plasmon is taken as the first energy at which ε₁ rises through zero with an ε₂ under 2, or under 5 if that zero is sharp. The strongest peak of energy loss can lie far higher. Over 8 eV ε₁ often grazes zero, so the plasmon can be many eV wide, and another zero could have counted. Its energy hasn't been tested against measurement.", "The remaining notes are on the crystal's structure and ground state.", "r²SCAN puts the magnetic metals Cr, Fe and Co too low in energy beside many of their compounds, so one that has been made can seem unstable, most of all where that element is among its competing phases.", "r²SCAN can give a metal moments that are too large, or that the real one lacks, and can choose the wrong order."], "structure": {"cell": {"a": 4.822, "c": 7.162}, "sites": [["Mg", "1a", 0, 0, 0], ["Cr", "1b", 0, 0, 0.5], ["In", "1c", 0.5, 0.5, 0], ["In", "4i", 0, 0.5, 0.2831]], "relaxed_in": "r²SCAN", "starting_structure": "a guess, made by putting other elements into a known structure and scaling its cell"}, "values": {"unscreened_plasma_energy_of_free_electrons_eV": 5.56, "least_unscreened_plasma_energy_over_polarisations_eV": 5.4, "polarisation_of_plasmon_and_onset": "none, as they are those of the mean ε", "lowest_plasmon_eV": 11.58, "interband_onset_eV": null, "reflectance_percent": {"450 nm": 73, "550 nm": 72, "633 nm": 73, "650 nm": 74}, "permittivity_at_633_nm": {"ε1": -18, "ε2": 25}, "dip_in_reflectance": {"wavelength_nm": 600, "reflectance_percent": 72}, "interband_ε2": {"0.5 eV": 108, "0.75 eV": 84, "1 eV": 64, "1.25 eV": 48, "1.5 eV": 37, "2 eV": 24, "3 eV": 12, "5 eV": 2.6}, "plasmonic_quality_−ε1/ε2_at_633_nm": 0.73, "colour_CIELAB": {"L*": 88, "a*": 1, "b*": -1, "C*": 1}, "sunlight_absorbed_by_an_opaque_piece_percent": 24, "daylight_through_a_10_nm_film_percent": 16, "width_of_hyperbolic_range_eV": 0.0, "absorption_of_a_small_sphere_in_water_um2_per_um3": {"400 to 700 nm": 9.9, "700 to 1350 nm": 2.6}, "mean_interband_ε2_from_800_to_2500_nm": 65}, "ground_state": {"method": "r²SCAN", "program": "dft", "energy_above_hull_meV_per_atom": 65, "magnetic_order": "ferromagnetic"}, "notes_on_the_results": {"notes": ["The free electrons' plasma energy is 5.56 eV (5.4 across c and 5.9 along c). With the transitions between bands, the lowest plasmon lies at 11.58 eV, where the mean ε₁ rises through zero and ε₂, with the free electrons' part, is 0.27.", "The mean ε₂ of the transitions between bands is already over 1 at 0.3 eV, the lowest energy that is looked at, so no onset is given. A clear window, in which it stays under 1 just above the plasmon, is looked for only where the plasmon lies under 5 eV.", "The absorption of a small sphere of it in water has no strong, clear peak between 0.5 and 5 eV, but rises to 109 μm² per μm³ by 5 eV. The sphere's plasmon needs ε₁ near −3.5 and a small ε₂."]}, "run_times": {"this_property": ["r²SCAN single point with independent-particle optics (7 atoms, 512 k-points, 100 bands, k·p interpolation between the k-points, spin-polarised): 2.6 min on 4 vCPUs (AMD EPYC)."]}}